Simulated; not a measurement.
{"formula": "Sc3FeAg", "space_group": "P2_1/m", "property": "electric field gradients and quadrupole couplings", "method": {"name": "r²SCAN", "program": "dft", "known_error": "In our tests on 74 crystals, none a known magnet or with a U, 83 quadrupole couplings lay typically 10% from the measured ones, but small ones can be far off, and in four salts with nearly degenerate d orbitals Fe's Mössbauer splittings were mostly 1.6 to 3 times too large."}, "notes": ["The gradients are for atoms at rest. Vzz is the tensor's principal value of largest size. A coupling is the size of eQVzz/h, for the isotope's tabulated quadrupole moment Q (Stone, IAEA, INDC(NDS)-0833, 2021). A site's number counts its element's sites in the structure's order.", "The gradients are those of the magnetic state, whose order, uneven filling of the orbitals or slight distortion can give a site a gradient or an asymmetry that the structure's symmetry forbids. Where it makes a site's atoms differ, the largest is given. An NQR line leaves out the hyperfine field of that order, which would split it.", "The remaining notes are on the crystal's structure and ground state.", "r²SCAN puts the magnetic metals Cr, Fe and Co too low in energy beside many of their compounds, so one that has been made can seem unstable, most of all where that element is among its competing phases.", "r²SCAN can give a metal moments that are too large, or that the real one lacks, and can choose the wrong order."], "caution": "Some of these results are doubtful; see the notes after them.", "structure": {"cell": {"a": 7.938, "b": 3.377, "c": 8.059, "beta": 109.1}, "sites": [["Sc", "2e", 0.0849, 0.25, 0.3344], ["Sc", "2e", 0.2854, 0.25, 0.9405], ["Sc", "2e", 0.5736, 0.25, 0.6859], ["Fe", "2e", 0.9057, 0.25, 0.9281], ["Ag", "2e", 0.7212, 0.25, 0.3571]], "relaxed_in": "r²SCAN", "starting_structure": "a calculated one from the Alexandria database"}, "values": {"sites": {"Sc1": {"Vzz_1e21_V_per_m2": 1.43, "asymmetry": 0.72, "Vzz_axis": "along a (towards a neighbouring Ag)", "isotope": "45Sc", "quadrupole_coupling_size_MHz": 7.6, "highest_NQR_line_MHz": 1.54}, "Sc2": {"Vzz_1e21_V_per_m2": 1.65, "asymmetry": 0.19, "Vzz_axis": "at 87° to its shortest bond (to Fe)", "isotope": "45Sc", "quadrupole_coupling_size_MHz": 8.77, "highest_NQR_line_MHz": 1.87}, "Sc3": {"Vzz_1e21_V_per_m2": -2.3, "asymmetry": 0.3, "Vzz_axis": "towards a neighbouring Fe", "isotope": "45Sc", "quadrupole_coupling_size_MHz": 12.2, "highest_NQR_line_MHz": 2.59}, "Fe": {"Vzz_1e21_V_per_m2": -3.77, "asymmetry": 0.17}, "Ag": {"Vzz_1e21_V_per_m2": -6.54, "asymmetry": 0.94}}}, "ground_state": {"method": "r²SCAN", "program": "dft", "energy_above_hull_meV_per_atom": 84, "magnetic_order": "ferrimagnetic"}, "notes_on_the_results": {"notes": ["At Fe and Ag, a coarser mesh of k-points may change the gradient by up to a quarter, or by 0.04 × 10²¹ V/m² where it is small.", "Where the asymmetry is near 1, Vzz's sign and axis say little."]}, "run_times": {"this_property": ["r²SCAN single point with electric field gradients, 2 runs (10 atoms, spin-polarised): 1.9 min (960 k-points) and 4.1 min (1,944 k-points) on 16 vCPUs (AMD EPYC)."]}}